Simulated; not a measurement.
{"formula": "K6GeBr8", "space_group": "R-3", "property": "effective masses", "method": {"name": "r²SCAN+rVV10 without spin–orbit coupling or phonons, as the bare bands' conductivity masses, averaged over each edge's carriers at 300 K", "program": "The DFT code and BoltzTraP2 26.3.1", "known_error": "We have no test on bands as narrow as its holes', whose masses depend strongly on the functional, and whose real carriers often hop as small polarons, while in our tests the electrons' masses of 12 semiconductors were 8% off HSE06's."}, "notes": ["A carrier's mass is the harmonic mean over directions.", "The distance to the next band is the least at one k-point, among the states within 0.1 eV of the edge.", "A density-of-states mass gives the effective density of states at 300 K, and can lie under the conductivity mass where a band isn't parabolic.", "Coordinates of k are in the reciprocal axes of the conventional cell.", "The remaining notes are on the crystal's structure and ground state.", "The gap of a halide in r²SCAN+rVV10 is typically 25 to 35% too narrow, by our tests."], "values": {"electron_mass_mₑ": 2.6, "electron_masses_by_direction_mₑ": {"in the ab plane": 2.8, "along c": 2.2}, "electron_density_of_states_mass_mₑ": 5.5, "effective_density_of_conduction_states_at_300_K_per_cm3": 3.2e+20, "conduction_bottom_at": "zone-boundary point k = (0.5, 0, 0.5)", "distance_to_the_next_conduction_band_eV": 0.04, "hole_mass_mₑ": 15, "hole_masses_by_direction_mₑ": {"in the ab plane": 14, "along c": 20}, "hole_density_of_states_mass_mₑ": 7.6, "effective_density_of_valence_states_at_300_K_per_cm3": 5.3e+20, "valence_top_at": "zone-boundary point k = (0, 0, 1.5)", "distance_to_the_next_valence_band_eV": 0.49}, "structure": {"cell": {"a": 9.532, "c": 19.017}, "sites": [["K", "18f", 0.0166, 0.4018, 0.9211], ["Ge", "3a", 0, 0, 0], ["Br", "6c", 0, 0, 0.3418], ["Br", "18f", 0.0091, 0.2478, 0.0856]], "relaxed_in": "r²SCAN+rVV10", "starting_structure": "a calculated one from the Alexandria database"}, "ground_state": {"method": "r²SCAN+rVV10", "program": "dft", "energy_above_hull_meV_per_atom": 38, "magnetic_order": "none"}, "run_times": {"this_property": ["r²SCAN+rVV10 single point with band energies, 5 runs (15 atoms, 3×3×3 k-mesh): from 9 s (bands at 23 k-points) to 45 s (bands at 320 k-points) on 16 vCPUs (Intel Xeon), summing to 2.3 min.", "BoltzTraP2, band interpolation and Boltzmann transport (15 atoms, 4 bands, 374 irreducible k-points): 3 s on 4 vCPUs (AMD EPYC).", "Together these used 37 vCPU-minutes."]}}